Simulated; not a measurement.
{"conductor": "Ru (hcp)", "grain_boundary": "asymmetric 86° boundary (8 -9 1 5)/(4 -3 -1 -15)", "guest": "O", "series": ["One O atom in each repeat of the asymmetric 86° boundary (8 -9 1 5)/(4 -3 -1 -15) of Ru (hcp)"], "method_of_the_energies": "Plane-wave PAW DFT in our DFT code, at 0 K, without vibrations or spin–orbit coupling. The periodic cell has 234 atoms, and two boundaries about 16 Å apart, which an inversion makes alike. r²SCAN relaxed its atoms (to 0.015 eV/Å, on a coarser mesh, and without the program's test for saddles) and its third vector. The energies are single points on a mesh of 20 k-points in the whole zone, in a single layer along the normal, with a Gaussian smearing of 0.15 eV extrapolated to none, and with the search for lower electronic states on. Those in PBEsol and RPBE are on r²SCAN's structures, scaled evenly to each method's own bulk volume. The plane waves fade out smoothly around 540 eV in r²SCAN, 510 eV in PBEsol and 510 eV in RPBE. The segregation energy is the cost of moving the guest to the boundary from the perfect crystal, so a negative one favours the boundary. In the perfect crystal the guest has the lowest of 3 forms that r²SCAN relaxed, in holes that a learned potential proposed or in an atom's place. That cell is fixed, and has 144 sites and 66 k-points. Any of the host's atoms that are gained or lost count at the bulk's energy. The clean boundary has the same cutoffs and k-points.", "method_of_the_resistance": "Landauer transmission at zero bias between two semi-infinite perfect crystals, from plane-wave PAW DFT in our DFT code, in r²SCAN, PBEsol and LAK (the meta-GGA of Lebeda, Aschebrock and Kümmel), all on one structure. The junction's potential comes from a slab of 350 atoms, with about 15 Å or more of each crystal, k-points that span 38 Å or more, a Gaussian smearing of 0.1 eV and no search for lower electronic states. Each crystal's potential comes from a bulk run of its own. The plane waves fade out smoothly around 540 eV in r²SCAN, 510 eV in PBEsol and 570 eV in LAK. The conductance per area, G, is averaged over the electrons' energies at 300 K, with the atoms at rest, and is summed over 52 inequivalent k-points in r²SCAN, on a fixed mesh of 10×10. With G₁ and G₂ the perfect crystals' ballistic conductances, the specific resistance is 1/G − (1/G₁ + 1/G₂)/2, a formula that takes the arriving electrons' directions to be randomised. 1 fΩ m² is 10⁻¹⁵ Ω m². The junction is one boundary of the periodic cell, cut midway to the next on each side, and not relaxed again. The program's second, refined self-consistent run was left out.", "structure_found_by": "The clean boundary is the lowest that r²SCAN relaxed after a search on learned potentials. The learned potential PET-MAD relaxed one O atom in each of 161 of the boundary's holes, which gave 143 unlike sites that lie within 4 Å of its plane and beside a disturbed atom. This series takes that potential's three lowest, and others spread evenly over its ranks. This one was number 58 from the lowest, and r²SCAN relaxed it, with no annealing. The guests repeat with the cell.", "tests": "For three lone O and C atoms at such boundaries in Ru and Cu, finer meshes at the boundary changed the segregation energy by at most 0.025 eV (2.5%). A finer sum over k-points, with 15 Å of each crystal in place of 11, changed the added resistance by at most 3% of itself. Thicker grains weren't tested with a guest. Without one, grains about 1.7 times as thick changed the resistance by 7% in MoSi2, by 4% in Cu and by under 2% in seven other conductors. On 15 ordered grain boundaries in 11 conductors, 25 Å of each crystal in the slab changed the resistance by at most 0.5%. As a second code, SIESTA with TBtrans repeated 21 of our smaller general boundaries and faults in PBEsol, on the same structures and by the same formula. Of those, 9 had guests, and all were drawn at random. Our DFT code's whole resistance differed from SIESTA's by a median 0.9%, and by at most 19%.", "lab_check": "We found no usable measurement of what a known amount of an impurity adds to a boundary's resistance. On elemental metals' clean boundaries this method missed its lab check, as in earlier studies, since real polycrystals resisted up to several times as much. These energies haven't been compared with measurements.", "geometry": {"chosen": "At random, from the boundaries with unlike planes on the two sides that fit a small periodic cell, are turned by over 15° and lie over 10° from a symmetric one. It stands for a general boundary, but isn't a draw from a real film's.", "lower grain": {"plane": "(8 -9 1 5)", "along_x": "[0 -1 1 -2]"}, "upper grain": {"plane": "(4 -3 -1 -15)", "along_x": "[-2 -5 7 0]"}, "disorientation_deg": 86, "that_smallest_equivalent_rotation's_axis_from_the_boundary's_normal_deg": 52, "largest_strain_of_either_grain_in_the_plane_percent": 0.14, "r²SCAN_lattice_constants_A": [2.704, 2.704, 4.262]}, "guests_per_nm2": 0.97, "segregation_energy_eV": {"r²SCAN": -1.29, "PBEsol": -1.32, "RPBE": -1.23}, "resistance": {"r²SCAN": {"specific_resistance_fOhm_m2": 0.868, "conductance_per_fOhm_m2": 0.6766, "perfect_crystal's_ballistic_conductance_per_fOhm_m2": {"lower grain": 1.53, "upper grain": 1.76}, "percent_of_channels_reflected": {"lower grain": 55.9, "upper grain": 61.6}, "percent_that_must_reflect_for_want_of_a_channel_at_the_same_wavevector_of_this_cell": {"lower grain": 0.0, "upper grain": 13.0}, "change_in_the_resistance_on_every_other_k_point_percent": 0.2}, "PBEsol": {"specific_resistance_fOhm_m2": 0.872, "conductance_per_fOhm_m2": 0.6736, "perfect_crystal's_ballistic_conductance_per_fOhm_m2": {"lower grain": 1.53, "upper grain": 1.75}, "percent_of_channels_reflected": {"lower grain": 55.9, "upper grain": 61.6}, "percent_that_must_reflect_for_want_of_a_channel_at_the_same_wavevector_of_this_cell": {"lower grain": 0.0, "upper grain": 13.0}, "change_in_the_resistance_on_every_other_k_point_percent": 0.1}, "LAK": {"specific_resistance_fOhm_m2": 0.874, "conductance_per_fOhm_m2": 0.6747, "perfect_crystal's_ballistic_conductance_per_fOhm_m2": {"lower grain": 1.54, "upper grain": 1.77}, "percent_of_channels_reflected": {"lower grain": 56.1, "upper grain": 61.8}, "percent_that_must_reflect_for_want_of_a_channel_at_the_same_wavevector_of_this_cell": {"lower grain": 0.0, "upper grain": 13.0}, "change_in_the_resistance_on_every_other_k_point_percent": 0.2}}, "its_range_across_methods_as_percent_of_their_mean": 0.6, "resistivity_that_one_such_boundary_across_a_line_every_10_nm_would_add_uOhm_cm": {"r²SCAN": 8.68, "PBEsol": 8.72, "LAK": 8.74}, "the_clean_boundary": {"r²SCAN_energy_J_m2": 2.27, "specific_resistance_fOhm_m2": {"r²SCAN": 0.814, "PBEsol": 0.816, "LAK": 0.822}}, "added_resistance": {"fOhm_m2": {"r²SCAN": 0.054, "PBEsol": 0.056, "LAK": 0.052}, "as_percent_of_the_clean": {"r²SCAN": 6.7, "PBEsol": 6.9, "LAK": 6.3}, "agreement": "Every method has the resistance rise.", "fOhm_m2_on_every_other_k_point": {"r²SCAN": 0.05, "PBEsol": 0.052, "LAK": 0.047}}, "the_boundary": {"about": "In r²SCAN, against the perfect crystal with as many atoms. An atom is disturbed if its dozen or so nearest neighbours lie, as a root mean square, over 0.26 Å from their places on either side. Those counts, the distances and the holes are of the host's atoms alone. A guest's neighbours reach to 1.25 times its shortest bond to another element, allowing for the atoms' sizes.", "guests": [{"height_over_the_boundary's_plane_A": -1.3, "neighbours_A": [["Ru", 1.94], ["Ru", 1.95], ["Ru", 1.96], ["Ru", 2.06]], "Voronoi_volume_A3": 11.3, "Bader_charge_e": -0.99}], "the_guest_in_the_bulk": {"sort": "an added atom", "neighbours_A": [["Ru", 1.88], ["Ru", 1.91], ["Ru", 1.91], ["Ru", 1.91]], "Voronoi_volume_A3": 9.9, "Bader_charge_e": -0.98}, "farthest_that_a_host_atom_moved_A": 0.62, "with_the_guests": {"repeat's_area_A2": 103.6, "excess_volume_A3_per_A2": 0.4, "disturbed_atoms_per_nm2": 41.5, "thickness_of_their_layer_A": 6.7, "change_in_pairs_within_3.24_A_per_nm2": {"Ru–Ru": -26.1}, "shortest_distances_A": {"Ru–Ru": {"here": 2.38, "in_the_bulk": 2.64}}, "roomiest_hole's_distance_to_its_atoms_A": {"here": 2.12, "in_the_bulk": 1.89}}, "clean": {"repeat's_area_A2": 103.6, "excess_volume_A3_per_A2": 0.33, "disturbed_atoms_per_nm2": 38.6, "thickness_of_their_layer_A": 6.7, "change_in_pairs_within_3.24_A_per_nm2": {"Ru–Ru": -19.3}, "shortest_distances_A": {"Ru–Ru": {"here": 2.38, "in_the_bulk": 2.64}}, "roomiest_hole's_distance_to_its_atoms_A": {"here": 2.19, "in_the_bulk": 1.89}}}, "structure": {"repeat_in_the_plane_A": [[9.7382, 0.0, 0.0], [0.3638, 10.6345, 0.0]], "lower_crystal": {"fills_the_heights_below_A": -0.13, "vectors_A": [[9.7382, 0.0, 0.0], [0.3638, 10.6345, 0.0], [1.1266, -2.4437, 0.2608]], "atoms_A": [["Ru", 5.617, 1.09, -0.022], ["Ru", 4.123, 0.629, 2.108]]}, "atoms_between_A": [["Ru", 5.618, 1.092, -0.022], ["Ru", 4.484, 9.543, 0.022], ["Ru", 7.109, 9.273, 0.233], ["Ru", 5.616, 7.097, 0.284], ["Ru", 8.235, 6.832, 0.507], ["Ru", 6.736, 4.659, 0.546], ["Ru", 9.361, 4.391, 0.767], ["Ru", 7.862, 2.217, 0.804], ["Ru", 0.741, 1.955, 1.013], ["Ru", 9.352, 10.407, 1.061], ["Ru", 2.238, 10.138, 1.286], ["Ru", 0.745, 7.959, 1.318], ["Ru", 3.363, 7.687, 1.529], ["Ru", 1.869, 5.518, 1.59], ["Ru", 4.498, 5.254, 1.815], ["Ru", 2.992, 3.079, 1.847], ["Ru", 5.618, 2.817, 2.05], ["Ru", 4.127, 0.634, 2.11], ["Ru", 6.741, 0.362, 2.305], ["Ru", 5.618, 8.818, 2.365], ["Ru", 8.237, 8.549, 2.583], ["Ru", 6.747, 6.375, 2.638], ["Ru", 9.361, 6.111, 2.836], ["Ru", 7.883, 3.928, 2.912], ["Ru", 0.768, 3.67, 3.127], ["Ru", 9.002, 1.487, 3.151], ["Ru", 1.886, 1.24, 3.353], ["Ru", 0.753, 9.681, 3.436], ["Ru", 3.386, 9.401, 3.624], ["Ru", 1.861, 7.254, 3.676], ["Ru", 4.495, 6.979, 3.879], ["Ru", 2.986, 4.809, 3.971], ["Ru", 5.617, 4.528, 4.154], ["Ru", 4.109, 2.377, 4.174], ["Ru", 6.729, 2.068, 4.387], ["Ru", 5.612, 10.499, 4.449], ["Ru", 8.21, 10.279, 4.645], ["Ru", 6.748, 8.087, 4.755], ["Ru", 9.369, 7.821, 4.937], ["Ru", 7.875, 5.642, 4.989], ["Ru", 0.754, 5.419, 5.227], ["Ru", 9.014, 3.242, 5.261], ["Ru", 0.379, 0.779, 5.429], ["Ru", 1.879, 2.935, 5.564], ["Ru", 2.993, 0.494, 5.576], ["Ru", 1.891, 8.982, 5.768], ["Ru", 3.003, 6.545, 5.982], ["Ru", 4.517, 8.688, 6.035], ["Ru", 5.598, 6.257, 6.221], ["Ru", 4.14, 4.051, 6.312], ["Ru", 6.781, 3.744, 6.484], ["Ru", 5.288, 1.643, 6.552], ["Ru", 7.841, 1.345, 6.629], ["Ru", 9.295, 9.533, 6.875], ["Ru", 6.685, 9.833, 6.885], ["Ru", 7.863, 7.336, 7.091], ["Ru", 0.821, 7.198, 7.294], ["O", 3.511, 0.996, 7.38], ["Ru", 9.008, 4.963, 7.384], ["Ru", 1.839, 4.734, 7.498], ["Ru", 0.284, 1.318, 7.928], ["Ru", 4.043, 5.747, 8.217], ["Ru", 2.825, 2.604, 8.25], ["Ru", 4.041, 9.971, 8.406], ["Ru", 6.637, 5.376, 8.438], ["Ru", 5.624, 7.974, 8.525], ["Ru", 1.363, 9.583, 8.593], ["Ru", 5.255, 3.339, 8.63], ["Ru", 6.638, 0.96, 8.826], ["Ru", 7.981, 3.076, 8.883], ["Ru", 8.101, 9.058, 9.028], ["Ru", 0.712, 3.281, 9.313], ["Ru", 3.038, 7.805, 9.408], ["Ru", 0.359, 7.344, 9.719], ["Ru", 4.474, 1.376, 10.02], ["Ru", 7.589, 6.809, 10.08], ["Ru", 1.932, 0.858, 10.1], ["Ru", 9.022, 0.309, 10.309], ["Ru", 2.27, 5.403, 10.395], ["Ru", 4.966, 6.088, 10.42], ["Ru", 9.329, 5.022, 10.663], ["Ru", 6.751, 10.263, 10.827], ["Ru", 6.744, 4.215, 10.9], ["Ru", 4.164, 9.637, 10.948], ["Ru", 1.526, 9.129, 11.144], ["Ru", 4.145, 3.699, 11.2], ["Ru", 8.689, 8.607, 11.532], ["Ru", 1.605, 3.112, 11.567], ["Ru", 8.629, 2.553, 11.641], ["Ru", 6.034, 7.964, 11.758], ["Ru", 3.371, 7.329, 11.978], ["Ru", 6.046, 1.931, 12.01], ["Ru", 0.795, 6.73, 12.225], ["Ru", 3.374, 1.289, 12.301], ["Ru", 0.773, 0.73, 12.484], ["Ru", 7.881, 6.13, 12.532], ["Ru", 7.911, 0.167, 12.794], ["Ru", 5.27, 5.504, 12.837], ["Ru", 2.665, 4.941, 12.987], ["Ru", 5.609, 10.144, 13.107], ["Ru", 9.761, 4.345, 13.218], ["Ru", 3.009, 9.579, 13.325], ["Ru", 7.16, 3.749, 13.5], ["Ru", 0.414, 8.985, 13.618], ["Ru", 4.525, 3.153, 13.772], ["Ru", 7.519, 8.38, 13.861], ["Ru", 1.899, 2.554, 14.102], ["Ru", 4.892, 7.773, 14.115], ["Ru", 9.027, 1.986, 14.325], ["Ru", 2.271, 7.172, 14.356], ["Ru", 6.409, 1.38, 14.571], ["Ru", 9.4, 6.583, 14.586], ["Ru", 3.771, 0.786, 14.871], ["Ru", 6.772, 5.991, 14.889], ["Ru", 1.146, 0.197, 15.102], ["Ru", 4.14, 5.394, 15.169], ["Ru", 8.643, 10.23, 15.375], ["Ru", 1.523, 4.81, 15.383]], "upper_crystal": {"fills_the_heights_above_A": 15.519, "vectors_A": [[-9.7382, 0.0, 0.0], [-0.3638, -10.6345, 0.0], [-2.6212, -0.5951, 0.2604]], "atoms_A": [["Ru", 1.528, 4.808, 15.41], ["Ru", 1.904, 2.566, 14.065]]}}, "run_times": ["relaxations of the guest in the boundary's holes, on the learned potential PET-MAD (234 atoms): 521 s on 32 vCPUs (Intel Xeon).", "r²SCAN relaxation of the boundary with its guest, in our DFT code (234 atoms): 70 s on one H200.", "r²SCAN single points of the grains' perfect crystals, in our DFT code, 2 runs (2 atoms): 8 to 21 s each on one H200.", "r²SCAN relaxation of the clean boundary, in our DFT code (232 atoms): 12 s on one H200.", "relaxations of the guest in the perfect crystal's holes, on the learned potential PET-MAD (145 atoms): 95 s on 16 vCPUs (Intel Xeon).", "r²SCAN relaxation of the guest in the perfect crystal, in our DFT code, 3 runs (144 to 145 atoms): 184 to 344 s each on 16 vCPUs (AMD EPYC).", "r²SCAN single point of the perfect supercell, in our DFT code (144 atoms): 56 s on 16 vCPUs (AMD EPYC).", "r²SCAN single point of the guest in the perfect crystal, in our DFT code (145 atoms): 90 s on one H200.", "r²SCAN single point of the perfect supercell, in our DFT code (144 atoms): 72 s on one H200.", "PBEsol relaxation of the bulk, in our DFT code (2 atoms): 8 s on 16 vCPUs (AMD EPYC).", "PBEsol single point of the guest in the perfect crystal, in our DFT code (145 atoms): 56 s on one H200.", "PBEsol single point of the perfect supercell, in our DFT code (144 atoms): 40 s on one H200.", "RPBE relaxation of the bulk, in our DFT code (2 atoms): 9 s on 16 vCPUs (AMD EPYC).", "RPBE single point of the guest in the perfect crystal, in our DFT code (145 atoms): 57 s on one H200.", "RPBE single point of the perfect supercell, in our DFT code (144 atoms): 44 s on one H200.", "r²SCAN single point of the bicrystal with its guests, in our DFT code (234 atoms): 188 s on one H200.", "PBEsol single point of the bicrystal with its guests, in our DFT code (234 atoms): 93 s on one H200.", "PBEsol single points of the grains' perfect crystals, in our DFT code (2 atoms): 9 s on one H200.", "RPBE single point of the bicrystal with its guests, in our DFT code (234 atoms): 48 s on one H200.", "RPBE single points of the grains' perfect crystals, in our DFT code (2 atoms): 10 s on one H200.", "r²SCAN single point of the bicrystal, in our DFT code (232 atoms): 176 s on one H200.", "PBEsol single point of the bicrystal, in our DFT code (232 atoms): 81 s on one H200.", "RPBE single point of the bicrystal, in our DFT code (232 atoms): 50 s on one H200.", "r²SCAN transmission in our DFT code, 2 runs (349 to 350 atoms): 325 to 351 s each on one H200.", "PBEsol transmission in our DFT code, 2 runs (349 to 350 atoms): 292 to 302 s each on one H200.", "LAK transmission in our DFT code, 2 runs (349 to 350 atoms): 366 to 375 s each on one H200.", "r²SCAN relaxation of the boundary with its guests taken out again, in our DFT code (232 atoms): 20 s on one H200."]}